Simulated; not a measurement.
{"formula": "KNa3FeH6", "space_group": "R-3m", "property": "band gap", "method": {"name": "HSE06, without phonons or spin–orbit coupling, but for the values that name the coupling", "program": "dft", "known_error": "In our tests on eight compounds of Cr, Fe, Co or Ni without moments, HSE06's gap was always wider than the measured one, by 0.5 to 2.3 eV, about as much as it lay above plain r²SCAN's."}, "notes": ["If this gap lies between the filled and the empty d levels of Fe, HSE06 may overstate it, since in pyrite it sets such levels over 1 eV farther apart than GW does (Zhang and Jiang, 2021, Front. Chem. 9, 747972).", "Coordinates of k are in the reciprocal axes of the conventional cell.", "The remaining notes are on the crystal's structure and ground state.", "r²SCAN puts the magnetic metals Cr, Fe and Co too low in energy beside many of their compounds, so this crystal's energy above the hull may be too high."], "values": {"band_gap_eV": 2.7, "gap_type": "indirect", "valence_top_at": "zone-boundary point k = (0.5, 0, 0.5)", "conduction_bottom_at": "Γ", "least_direct_gap_eV": 2.8, "least_direct_gap_at": "Γ", "band_gap_with_spin_orbit_eV": 2.68}, "structure": {"cell": {"a": 8.938, "c": 6.77}, "sites": [["K", "3a", 0, 0, 0], ["Na", "9e", 0.5, 0, 0], ["Fe", "3b", 0, 0, 0.5], ["H", "18h", 0.0875, 0.9125, 0.6401]], "relaxed_in": "r²SCAN", "starting_structure": "a calculated one, made by putting other elements into a structure from the Materials Project or the Crystallography Open Database and relaxing it with the learned potential PET-OMat"}, "ground_state": {"method": "r²SCAN", "program": "dft", "energy_above_hull_meV_per_atom": 38, "band_gap_eV": 1.27, "magnetic_order": "none"}, "notes_on_the_results": {"notes": ["The gap with spin–orbit coupling is HSE06's, less the 0.02 eV that the coupling takes from the gap in r²SCAN on this structure."]}, "run_times": {"this_property": ["HSE06 single point with band energies (11 atoms, 100 k-points, bands at 5 k-points): 28 s on 16 vCPUs (Intel Xeon).", "r²SCAN+SOC single point with band energies (11 atoms, 4×4×4 k-mesh, with a search for the band edges over many further k-points): 8 s on 16 vCPUs (Intel Xeon).", "Together these used 9.6 vCPU-minutes.", "Of these, the runs added for a study of the band edges with spin–orbit coupling (methods run: r²SCAN+SOC) used 2.1 vCPU-minutes.", "A calculation may also rest on runs that weren't added for it."]}}